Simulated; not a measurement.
{"formula": "Sc6AsP2Se3", "space_group": "C2/m", "property": "orbital make-up of the electronic states", "method": {"name": "r²SCAN, with Löwdin's projections of the states", "program": "our DFT code", "known_error": "In our tests on 61 crystals, our DFT code and VASP agreed within 0.05 eV on a centre and 1 point on a share nine times in ten, but another choice of orbitals often changes a share by 10 to 60% of itself, and typically moves a centre by 0.1 eV, or by 0.3 for an early metal's d and 0.7 for a metal's p."}, "notes": ["Our DFT code projects the states on free atoms' orbitals, made orthogonal by Löwdin's method, and our own script averages over energy, so counts and shares are approximate.", "A shell's centre is the mean energy of the middle 80% of its filled states, over all its element's atoms, and its marks are the means around their 10% and 90% points. Its count includes its share of the bonds, so a formally empty shell has one too.", "Energies are from the Fermi level, and states are counted down to −17 eV. A shell may have gaps between its marks, so its centre is a mean and needn't be a level. Weight in a distant band can pull a mark far out, and the centre too.", "Densities of states are of both spins, and are converged to about 5%, except beside narrow peaks and in dips. Those at the Fermi level are averaged over about 0.1 eV, so beside a steep edge they take in its tail.", "The rest of the states lies in shells that aren't named, such as most elements' outer s, or in no orbital, as between the atoms. Most metals' empty p shells aren't projected on, so their neighbours' counts and shares take in part of that weight.", "The d shell of Sc is wide enough to take in part of the neighbours' states, so its weight in the filled states and at the Fermi level can be too high.", "These states are calculated without spin–orbit coupling, which would split Se 4p."], "structure": {"cell": {"a": 16.77, "b": 3.812, "c": 7.707, "beta": 104.07}, "sites": [["Sc", "4i", 0.1656, 0, 0.1028], ["Sc", "4i", 0.173, 0, 0.5706], ["Sc", "4i", 0.4931, 0, 0.7539], ["As", "2a", 0, 0, 0], ["P", "4i", 0.3331, 0, 0.6653], ["Se", "2c", 0, 0, 0.5], ["Se", "4i", 0.3345, 0, 0.166]], "relaxed_in": "r²SCAN", "starting_structure": "a calculated one from the Alexandria database"}, "values": {"filled_shells": {"Sc 3d": {"electrons_per_atom": 1.9, "centre_eV": -3.29, "lower_mark_eV": null, "upper_mark_eV": -0.3}, "As 4s": {"electrons_per_atom": 1.6, "centre_eV": -11.64, "lower_mark_eV": -12.0, "upper_mark_eV": -10.6}, "As 4p": {"electrons_per_atom": 4.1, "centre_eV": -3.43, "lower_mark_eV": -5.4, "upper_mark_eV": -2.4}, "P 3p": {"electrons_per_atom": 4.1, "centre_eV": -3.62, "lower_mark_eV": -5.4, "upper_mark_eV": -2.6}, "Se 4p": {"electrons_per_atom": 4.8, "centre_eV": -4.69, "lower_mark_eV": -6.0, "upper_mark_eV": -3.2}}, "states_at_the_fermi_level_per_eV_per_atom": 0.38, "mean_states_per_eV_per_atom_in_ranges_from_the_fermi_level": {"−1.5 to 0 eV": 0.17, "−0.3 to 0 eV": 0.36, "0 to 0.3 eV": 0.4, "0 to 1.5 eV": 0.76}, "shares_at_the_fermi_level_percent": {"Sc 3d": 86, "Se 4p": 4, "P 3p": 2, "As 4p": 2, "the rest": 6}, "states_at_the_fermi_level_per_eV_per_atom_of_its_element": {"Sc 3d": 0.66, "As 4s": 0.004, "As 4p": 0.07, "P 3p": 0.046, "Se 4p": 0.067}}, "ground_state": {"method": "r²SCAN", "program": "our DFT code", "energy_above_hull_meV_per_atom": 10, "magnetic_order": "none"}, "notes_on_the_results": {"notes": ["Part of Sc 3d lies far down, among the s bands, which pull its lower mark down to −8.3 eV, so that isn't given as a value.", "Within 1.5 eV of the Fermi level the density of states, per eV and atom and averaged over about 0.1 eV, is highest (1.54) at the upper end of that range. Within 1.5 eV of the Fermi level it is lowest (0.014) at −1.45 eV."]}, "run_times": {"this_property": ["Our DFT code, r²SCAN single point with density of states (12 atoms, 500 k-points, 2,916-point k-mesh for the density of states): 90 s on 16 vCPUs (AMD EPYC)."]}}